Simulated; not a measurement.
{"material": "amorphous B₀.₇Hf₀.₃O₁N₀.₄₃ on GaN", "family": "amorphous insulators on GaN and silicon carbide", "design": {"channel": "GaN", "host": "B", "guest": "Hf", "share": 0.3, "nitrogen": 0.3}, "what": "one cell of amorphous B₀.₇Hf₀.₃O₁N₀.₄₃", "formula": "Hf15B35N21O51", "method": "Quenched from the melt with the learned potential PET-MAD, which also gave the vibrations, and relaxed with its cell in r²SCAN (our DFT code). The gap with vibrations is from one snapshot, so its difference from the gap at rest is noisy. A gap is at Γ. It passes over one filled level for every 20 anions, and up to as many empty ones that are spread over fewer than ten atoms. The optical permittivity is from r²SCAN in VASP.", "check_against_measurements": {"summary": "Barriers for holes were compared with 18 photoemission values from three groups, mostly of simple oxides on GaN. A change of insulator within one group's values was 0.63 eV off, against 1.03 eV for predicting no change, but among the metal oxides alone it was hardly better than predicting no change. Barriers for electrons failed the same check (1.6 eV off, no better than no change), and oxynitrides, the interface's own dipole and the other properties are unchecked.", "properties": {"barrier for holes": {"bar": "missed, with an error in a change of 0.63 eV, where 0.5 was allowed and predicting no change gives 1.03", "least_change_taken_as_resolved": "0.65 eV"}}, "failed": {"barrier for electrons": "an error in a change of 1.63 eV, against a bar of 0.50 and 1.60 for predicting no change"}}, "known_limit": "Against 12 measured cases on GaN and SiC, ten of this method's conduction edges were within about 0.8 eV, as often high as low. MgO's was about 3 eV too low, and that of an oxide of Al and Ti 1.5 eV too high. So a change in the barrier for electrons between insulators was no better than predicting none.", "caveats": ["By our own rule, a cell is partly crystallised if its cations' strongest Bragg peak is over half a perfect crystal's. Glassy ones have 0.15 to 0.4 of it, and some lie between.", "The hybrid's gaps of these glasses can miss those of real films by about 2 eV either way. Silica's is 9.9 eV against a measured 8.9 (Afanas'ev and Stesmans, 2000), and MgO's barriers on GaN are 2.3 eV for holes and 0.1 for electrons, against a measured 1.2 and 2.8 (Supardan and colleagues, 2019)."], "quench_ps": 14.1, "partly_crystallised": false, "density_g_cm3": 4.273, "optical_permittivity_zz": 3.143, "gap_ev": {"r2scan": 4.068, "hse06": 5.024, "dielectric_dependent_pbe0": 6.379, "dielectric_dependent_pbe0_with_vibrations": 6.369}, "cations": {"B": {"anions_around": 2.914, "median_bond_angstrom": 1.405}, "Hf": {"anions_around": 6.067, "median_bond_angstrom": 2.111}}, "largest_force_left_ev_angstrom": 0.022, "structure_from_learned_potential": {"lattice_angstrom": [[11.739, 0.0, 0.0], [0.0, 11.739, 0.0], [0.0, 0.0, 11.739]], "sites_fractional": [["O", 0.7048, 0.3571, 0.9287], ["O", 0.8366, 0.7352, 0.9671], ["O", 0.0256, 0.2589, 0.3146], ["O", 0.9762, 0.5139, 0.5683], ["B", 0.2048, 0.6417, 0.5619], ["O", 0.9659, 0.1782, 0.9044], ["B", 0.5635, 0.2904, 0.3114], ["O", 0.7385, 0.8881, 0.8307], ["B", 0.3861, 0.649, 0.1257], ["N", 0.9903, 0.6789, 0.7892], ["O", 0.5569, 0.306, 0.1966], ["O", 0.0028, 0.1422, 0.5219], ["B", 0.7329, 0.6107, 0.1544], ["N", 0.0331, 0.5122, 0.9141], ["B", 0.9923, 0.0015, 0.0219], ["O", 0.5799, 0.7597, 0.864], ["B", 0.9578, 0.5821, 0.8547], ["B", 0.1545, 0.5402, 0.8946], ["B", 0.4227, 0.142, 0.8263], ["B", 0.038, 0.4433, 0.4965], ["Hf", 0.0809, 0.47, 0.0792], ["Hf", 0.7688, 0.9968, 0.9781], ["Hf", 0.9108, 0.5841, 0.3044], ["B", 0.0433, 0.729, 0.151], ["O", 0.8648, 0.7811, 0.6045], ["B", 0.3468, 0.5758, 0.5159], ["Hf", 0.6895, 0.5034, 0.4147], ["O", 0.016, 0.719, 0.3777], ["B", 0.405, 0.9633, 0.4794], ["O", 0.8851, 0.3858, 0.7079], ["O", 0.1834, 0.2009, 0.4809], ["B", 0.1715, 0.0288, 0.1405], ["O", 0.3813, 0.3414, 0.4972], ["N", 0.2661, 0.5434, 0.6059], ["Hf", 0.0269, 0.8237, 0.532], ["O", 0.052, 0.46, 0.3807], ["B", 0.9613, 0.4081, 0.6281], ["B", 0.7546, 0.8177, 0.2184], ["N", 0.1805, 0.8445, 0.4082], ["N", 0.4581, 0.1773, 0.7268], ["O", 0.416, 0.7074, 0.0406], ["O", 0.7321, 0.1542, 0.9459], ["B", 0.7452, 0.2619, 0.983], ["B", 0.5585, 0.2178, 0.6695], ["N", 0.3573, 0.5895, 0.2167], ["O", 0.9993, 0.9192, 0.6866], ["O", 0.9745, 0.807, 0.0956], ["N", 0.2761, 0.6631, 0.4608], ["O", 0.1408, 0.0484, 0.2469], ["O", 0.7821, 0.2872, 0.0933], ["N", 0.557, 0.3859, 0.3898], ["B", 0.3366, 0.0699, 0.0164], ["Hf", 0.6312, 0.4183, 0.0982], ["O", 0.835, 0.5621, 0.8651], ["O", 0.9859, 0.9575, 0.4236], ["O", 0.7649, 0.9672, 0.5113], ["N", 0.6847, 0.5314, 0.2265], ["O", 0.2373, 0.2094, 0.6991], ["N", 0.4619, 0.5348, 0.5051], ["Hf", 0.1417, 0.0329, 0.4203], ["Hf", 0.9182, 0.2161, 0.1782], ["B", 0.2835, 0.5048, 0.2113], ["Hf", 0.853, 0.0895, 0.4469], ["N", 0.0474, 0.3424, 0.5633], ["Hf", 0.4931, 0.6155, 0.9043], ["O", 0.5854, 0.1847, 0.3579], ["B", 0.6312, 0.8584, 0.8851], ["O", 0.5096, 0.9605, 0.5357], ["O", 0.3354, 0.0538, 0.4624], ["N", 0.1866, 0.5942, 0.7902], ["O", 0.8348, 0.1275, 0.2865], ["N", 0.5807, 0.7595, 0.56], ["N", 0.0855, 0.0841, 0.7696], ["O", 0.5433, 0.1915, 0.5541], ["Hf", 0.7335, 0.8061, 0.4846], ["O", 0.6082, 0.9375, 0.9661], ["B", 0.4982, 0.8395, 0.5234], ["B", 0.2866, 0.783, 0.438], ["B", 0.2919, 0.5729, 0.7233], ["B", 0.0876, 0.9981, 0.6829], ["O", 0.107, 0.0024, 0.0457], ["N", 0.0193, 0.6118, 0.1589], ["O", 0.1481, 0.2556, 0.8725], ["B", 0.4653, 0.4166, 0.4623], ["B", 0.0167, 0.3713, 0.3057], ["N", 0.4051, 0.597, 0.7586], ["B", 0.9949, 0.0762, 0.8524], ["O", 0.0453, 0.2902, 0.048], ["O", 0.7114, 0.8535, 0.3141], ["B", 0.1592, 0.1855, 0.7771], ["O", 0.7363, 0.2049, 0.496], ["O", 0.9599, 0.4095, 0.2096], ["O", 0.7247, 0.5822, 0.0343], ["B", 0.0769, 0.2316, 0.5235], ["Hf", 0.3435, 0.1991, 0.568], ["O", 0.9163, 0.0608, 0.0879], ["B", 0.0546, 0.2465, 0.941], ["O", 0.155, 0.9789, 0.5923], ["N", 0.3897, 0.8432, 0.459], ["Hf", 0.547, 0.6053, 0.6421], ["O", 0.7853, 0.6565, 0.4109], ["O", 0.13, 0.7794, 0.2158], ["Hf", 0.725, 0.4211, 0.7565], ["O", 0.2096, 0.4272, 0.2041], ["B", 0.1109, 0.7777, 0.3295], ["O", 0.8341, 0.4423, 0.3827], ["O", 0.5088, 0.4862, 0.0125], ["O", 0.6186, 0.5471, 0.7998], ["B", 0.6266, 0.1957, 0.4682], ["N", 0.9444, 0.9722, 0.9042], ["N", 0.3854, 0.1002, 0.9234], ["B", 0.7955, 0.6267, 0.9535], ["B", 0.1007, 0.6614, 0.7336], ["O", 0.2224, 0.5131, 0.9853], ["O", 0.6824, 0.5034, 0.5972], ["O", 0.2897, 0.043, 0.1111], ["Hf", 0.8937, 0.8226, 0.7774], ["O", 0.7815, 0.8791, 0.1154], ["N", 0.1241, 0.708, 0.6214], ["N", 0.8068, 0.7063, 0.1832], ["O", 0.6397, 0.2851, 0.7101], ["B", 0.8589, 0.7765, 0.0843]]}, "structure_after_r2scan": {"lattice_angstrom": [[11.772, -0.071, -0.156], [-0.071, 11.895, -0.099], [-0.156, -0.099, 11.565]], "sites_fractional": [["O", 0.7103, 0.354, 0.9234], ["O", 0.8328, 0.7354, 0.9603], ["O", 0.0304, 0.2649, 0.3156], ["O", 0.9831, 0.5101, 0.5789], ["B", 0.2032, 0.643, 0.5623], ["O", 0.9625, 0.1774, 0.9026], ["B", 0.56, 0.2931, 0.3092], ["O", 0.738, 0.8854, 0.8254], ["B", 0.4035, 0.6387, 0.135], ["N", 0.9936, 0.681, 0.7914], ["O", 0.5602, 0.3081, 0.1924], ["O", 0.0009, 0.142, 0.5208], ["B", 0.7345, 0.6116, 0.1481], ["N", 0.0351, 0.5113, 0.9096], ["B", 0.9924, 0.0046, 0.0229], ["O", 0.5803, 0.756, 0.8558], ["B", 0.9612, 0.5832, 0.8524], ["B", 0.1561, 0.5428, 0.8971], ["B", 0.4238, 0.1652, 0.8317], ["B", 0.0427, 0.4434, 0.5024], ["Hf", 0.0781, 0.4716, 0.0791], ["Hf", 0.767, 0.9971, 0.9759], ["Hf", 0.9056, 0.5811, 0.3007], ["B", 0.0389, 0.7256, 0.1485], ["O", 0.8639, 0.7768, 0.6047], ["B", 0.3412, 0.5752, 0.515], ["Hf", 0.691, 0.5023, 0.4142], ["O", 0.0125, 0.7173, 0.375], ["B", 0.4047, 0.9625, 0.4862], ["O", 0.8855, 0.3793, 0.7056], ["O", 0.1817, 0.198, 0.4804], ["B", 0.1735, 0.0358, 0.1408], ["O", 0.3782, 0.3413, 0.4926], ["N", 0.2622, 0.5447, 0.6055], ["Hf", 0.025, 0.8216, 0.5336], ["O", 0.0526, 0.4641, 0.386], ["B", 0.9648, 0.4031, 0.6304], ["B", 0.7533, 0.8189, 0.2151], ["N", 0.1775, 0.8423, 0.4107], ["N", 0.4579, 0.1925, 0.7287], ["O", 0.4388, 0.6984, 0.0537], ["O", 0.7307, 0.1517, 0.9386], ["B", 0.7465, 0.2582, 0.9774], ["B", 0.5569, 0.2232, 0.6671], ["N", 0.3714, 0.5785, 0.2232], ["O", 0.0008, 0.9142, 0.691], ["O", 0.9726, 0.8051, 0.0943], ["N", 0.2725, 0.6632, 0.4601], ["O", 0.1432, 0.0478, 0.2494], ["O", 0.7828, 0.2832, 0.0914], ["N", 0.5532, 0.3886, 0.3882], ["B", 0.337, 0.0947, 0.0215], ["Hf", 0.6373, 0.4128, 0.0925], ["O", 0.8379, 0.5615, 0.8604], ["O", 0.9846, 0.9535, 0.4221], ["O", 0.7692, 0.9604, 0.5146], ["N", 0.6986, 0.5282, 0.2208], ["O", 0.2356, 0.205, 0.7011], ["N", 0.4561, 0.5342, 0.5059], ["Hf", 0.1405, 0.0279, 0.4233], ["Hf", 0.919, 0.2175, 0.1803], ["B", 0.2891, 0.5024, 0.2149], ["Hf", 0.8514, 0.0833, 0.4484], ["N", 0.049, 0.3399, 0.5631], ["Hf", 0.5007, 0.6104, 0.9068], ["O", 0.5765, 0.187, 0.3526], ["B", 0.632, 0.8547, 0.8779], ["O", 0.515, 0.9597, 0.5342], ["O", 0.3351, 0.0515, 0.471], ["N", 0.1889, 0.5971, 0.7931], ["O", 0.8371, 0.1297, 0.2873], ["N", 0.5797, 0.7589, 0.5598], ["N", 0.0846, 0.0822, 0.7731], ["O", 0.537, 0.1895, 0.5515], ["Hf", 0.7311, 0.8029, 0.4842], ["O", 0.6081, 0.9352, 0.9585], ["B", 0.4985, 0.8395, 0.526], ["B", 0.2825, 0.7826, 0.4424], ["B", 0.2911, 0.573, 0.7255], ["B", 0.087, 0.995, 0.6874], ["O", 0.1077, 0.0051, 0.0451], ["N", 0.0103, 0.6103, 0.1555], ["O", 0.1432, 0.2581, 0.8719], ["B", 0.462, 0.4171, 0.4617], ["B", 0.0188, 0.3759, 0.3082], ["N", 0.4062, 0.594, 0.7612], ["B", 0.9928, 0.0761, 0.8525], ["O", 0.0423, 0.2931, 0.048], ["O", 0.7078, 0.8519, 0.3111], ["B", 0.1569, 0.1845, 0.778], ["O", 0.7292, 0.1894, 0.4945], ["O", 0.9581, 0.4118, 0.2117], ["O", 0.7218, 0.5831, 0.0253], ["B", 0.076, 0.2305, 0.5208], ["Hf", 0.3416, 0.2025, 0.5681], ["O", 0.9192, 0.0634, 0.0899], ["B", 0.0507, 0.2482, 0.9395], ["O", 0.153, 0.976, 0.5962], ["N", 0.3844, 0.8435, 0.47], ["Hf", 0.546, 0.6063, 0.6437], ["O", 0.7825, 0.6547, 0.4089], ["O", 0.1297, 0.7713, 0.2148], ["Hf", 0.7285, 0.4234, 0.7516], ["O", 0.2076, 0.4325, 0.2083], ["B", 0.1087, 0.7735, 0.3293], ["O", 0.8336, 0.4407, 0.3878], ["O", 0.5121, 0.4778, 0.0094], ["O", 0.6202, 0.544, 0.8003], ["B", 0.619, 0.1889, 0.4652], ["N", 0.9422, 0.9733, 0.9044], ["N", 0.3861, 0.1311, 0.9314], ["B", 0.7943, 0.6267, 0.9466], ["B", 0.1028, 0.6633, 0.7354], ["O", 0.2215, 0.519, 0.993], ["O", 0.6822, 0.5078, 0.5966], ["O", 0.2885, 0.0617, 0.1131], ["Hf", 0.8942, 0.8208, 0.7798], ["O", 0.783, 0.8809, 0.1133], ["N", 0.1259, 0.7102, 0.6229], ["N", 0.803, 0.7099, 0.1779], ["O", 0.6433, 0.2889, 0.7016], ["B", 0.8563, 0.7775, 0.0808]]}, "run_times": ["r²SCAN and HSE06 on the channel's crystal in our DFT code (4 atoms): 11 s on 16 vCPUs (Intel Xeon).", "melt, quench and vibrations of the glass with PET-MAD, 6 runs (122 atoms): 2,668 to 2,915 s each on 4 vCPUs (AMD EPYC).", "r²SCAN relaxation of the glass in our DFT code, 6 runs (122 atoms): 206 to 900 s each on 16 vCPUs (AMD EPYC).", "levels of the glass in our DFT code, once with HSE06 and twice with dielectric-dependent PBE0, 6 runs (122 atoms): 377 to 585 s each on 16 vCPUs (AMD EPYC, Intel Xeon).", "melt and quench of the insulator on the channel with PET-MAD, 10 runs (305 atoms): 1,310 to 2,922 s each on 16 vCPUs (AMD EPYC).", "r²SCAN relaxation of the stack in our DFT code, 10 runs (395 atoms): 509 to 1,805 s each on 16 vCPUs (Intel Xeon)."]}